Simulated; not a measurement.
{"formula": "FeNi14As", "space_group": "P4/mmm", "property": "a calculation that gave no result", "of": {"calculation": "small strains"}, "method": {"name": "small strains, for the crystal as relaxed in r²SCAN", "program": "The DFT code for the ground state"}, "notes": ["The remaining notes are on the crystal's structure and ground state.", "r²SCAN puts the magnetic metals Cr, Fe and Co too low in energy beside many of their compounds, so one that has been made can seem unstable, most of all where that element is among its competing phases.", "r²SCAN can give a metal moments that are too large, or that the real one lacks, and can choose the wrong order."], "structure": {"cell": {"a": 4.972, "c": 6.973}, "sites": [["Fe", "1a", 0, 0, 0], ["Ni", "1b", 0, 0, 0.5], ["Ni", "1d", 0.5, 0.5, 0.5], ["Ni", "2e", 0, 0.5, 0.5], ["Ni", "2f", 0, 0.5, 0], ["Ni", "8r", 0.2489, 0.2489, 0.2527], ["As", "1c", 0.5, 0.5, 0]], "relaxed_in": "r²SCAN", "starting_structure": "a calculated one from the Alexandria database"}, "ground_state": {"method": "r²SCAN", "program": "dft", "energy_above_hull_meV_per_atom": 42, "magnetic_order": "ferromagnetic"}, "notes_on_the_results": {"notes": ["A strained cell's electrons did not reach self-consistency."]}, "run_times": {"this_calculation": ["r²SCAN relaxation in a fixed cell for the elastic constants, 4 runs (16 atoms, 1,960 k-points, spin-polarised): from 3.4 min (3 steps) to 8.1 min (8 steps) on 16 vCPUs (Intel Xeon), summing to 23 min.", "r²SCAN relaxation in a fixed cell for the elastic constants (16 atoms, 1,960 k-points, spin-polarised, 3 steps): 15 min on 16 vCPUs (Intel Xeon).", "r²SCAN relaxation in a fixed cell for the elastic constants, with its SCF unconverged, 2 runs (16 atoms, 1,960 k-points, spin-polarised): 38 to 46 min each on 16 vCPUs (Intel Xeon).", "r²SCAN relaxation in a fixed cell for the elastic constants, with its SCF unconverged, 2 runs (16 atoms, 1,960 k-points, spin-polarised): 37 to 43 min each on 32 vCPUs (Intel Xeon).", "Together these used 75 vCPU-hours."]}}